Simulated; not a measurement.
{"formula": "BiVO4", "space_group": "C2", "property": "electric field gradients and quadrupole couplings", "method": {"name": "r²SCAN", "program": "dft", "known_error": "In our tests on 74 crystals, 83 quadrupole couplings of various elements lay typically 10% from the measured ones, and within 25% four times in five, though small ones can be far off."}, "notes": ["The gradients are for atoms at rest. Vzz is the tensor's principal value of largest size. A coupling is the size of eQVzz/h, for the isotope's tabulated quadrupole moment Q (Stone, IAEA, INDC(NDS)-0833, 2021, and for Bi arXiv:2503.19488). A site's number counts its element's sites in the structure's order. The gradients are calculated with harder PAW data than usual, which can change the gradients at elements other than Bi by about a tenth.", "Spin–orbit coupling is left out, which can move the gradients at and beside Bi. In our tests it moved some heavy elements' by next to nothing, and Bi's in Bi₂Se₃ by over half.", "The remaining notes are on the crystal's structure and ground state.", "With spin–orbit coupling a gap in r²SCAN is usually too narrow, so it needn't be nearer the real one than the gap without."], "caution": "Some of these results are doubtful; see the notes after them.", "structure": {"cell": {"a": 7.734, "b": 5.485, "c": 5.263, "beta": 123.84}, "sites": [["Bi", "2a", 0, 0, 0], ["V", "2b", 0, 0.4327, 0.5], ["O", "4c", 0.1212, 0.2621, 0.8354], ["O", "4c", 0.193, 0.6101, 0.5433]], "relaxed_in": "r²SCAN", "starting_structure": "a calculated one from the Materials Project"}, "values": {"sites": {"Bi": {"Vzz_1e21_V_per_m2": -37.0, "asymmetry": 0.38, "Vzz_axis": "along b", "isotope": "209Bi", "quadrupole_coupling_size_MHz": 377, "highest_NQR_line_MHz": 62.2}, "V": {"Vzz_1e21_V_per_m2": -1.44, "asymmetry": 0.02, "isotope": "51V", "quadrupole_coupling_size_MHz": 1.81, "highest_NQR_line_MHz": 0.389}, "O1": {"Vzz_1e21_V_per_m2": 5.58, "asymmetry": 0.46, "isotope": "17O", "quadrupole_coupling_size_MHz": 3.45, "highest_NQR_line_MHz": 0.997}, "O2": {"Vzz_1e21_V_per_m2": 3.94, "asymmetry": 0.8, "isotope": "17O", "quadrupole_coupling_size_MHz": 2.44, "highest_NQR_line_MHz": 0.666}}}, "measured": ["Measured on BiVO4 (C2/c): field gradient asymmetry 0.38 (for V, by solid-state ⁵¹V NMR, on a polycrystal).", "Measured on BiVO4 (C2/c): quadrupole coupling 4.97 MHz (for V, for ⁵¹V, by solid-state nuclear magnetic resonance, on a polycrystal)."], "ground_state": {"method": "r²SCAN", "program": "dft", "energy_above_hull_meV_per_atom": 51, "magnetic_order": "none"}, "notes_on_the_results": {"notes": ["By Löwdin's projections, Bi's p orbital along the axis of Vzz holds 0.59 electrons, and the two across it 0.47 each on average. These counts move charge from anions to cations, so they compare only between sites with like neighbours, and to about 0.03 electron. In our tests an imbalance of under 0.2 electron followed the gradient poorly.", "Where the asymmetry is near 1, Vzz's sign and axis say little.", "The remaining notes are on the crystal's structure and ground state.", "The crystal lies 51 meV per atom above another structure of this formula, one from the Materials Project in space group I4_1/a.", "Without spin–orbit coupling, a wide gap in r²SCAN of an oxide of Bi is typically within about 10% of the measured edge of absorption."]}, "run_times": {"this_property": ["r²SCAN single point with electric field gradients (6 atoms, 392 k-points, 800 eV cutoff): 31 s on 4 vCPUs (AMD EPYC).", "r²SCAN single point (6 atoms, 392 k-points): 17 s on 4 vCPUs (AMD EPYC).", "Together these used 3.2 vCPU-minutes."]}}